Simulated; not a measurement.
{"formula": "Sr2Pt3CuSb4", "space_group": "P-4m2", "property": "Bader charges", "method": {"name": "r²SCAN, with Bader's analysis of the density", "program": "our DFT code", "known_error": "In our tests on over 100 crystals, our DFT code's and VASP's mean charges of an element differed by 0.01 e in the median, and by about 0.3 e at most, in perchlorates, where our DFT code's match a calculation with all the electrons."}, "notes": ["Sites are numbered by element in the order of the structure's list, and are given only where an element's atoms differ by 0.05 e or more.", "A Bader charge is not an oxidation state: in a salt it's usually smaller, and in an alloy it also counts how the atoms share the space.", "Our own script averages the atoms' charges, and gives any maximum of the density on a bond between two like atoms of a non-metal or metalloid to those atoms.", "Electrons between the atoms, as in an electride, count as an atom's unless the density has a maximum there.", "The values leave out spin–orbit coupling."], "structure": {"cell": {"a": 4.646, "c": 10.754}, "sites": [["Sr", "2g", 0, 0.5, 0.2394], ["Pt", "1a", 0, 0, 0], ["Pt", "2g", 0, 0.5, 0.6259], ["Cu", "1b", 0.5, 0.5, 0], ["Sb", "1c", 0.5, 0.5, 0.5], ["Sb", "1d", 0, 0, 0.5], ["Sb", "2g", 0, 0.5, 0.8725]], "relaxed_in": "r²SCAN", "starting_structure": "a calculated one from the Alexandria database"}, "values": {"mean_charges_e": {"Sr": 1.45, "Pt": -1.14, "Cu": -0.03, "Sb": 0.14}, "charges_of_unlike_sites_e": {"Pt1": -1.03, "Pt2": -1.19, "Sb1": 0.36, "Sb2": 0.37, "Sb3": -0.09}, "mean_basin_volumes_Å3": {"Sr": 19.3, "Pt": 26.3, "Cu": 16.6, "Sb": 24.5}}, "ground_state": {"method": "r²SCAN", "program": "our DFT code", "energy_above_hull_meV_per_atom": 35, "magnetic_order": "none"}, "run_times": {"this_property": ["Our DFT code, r²SCAN single point with Bader charges (10 atoms, 384 k-points): 49 s on 4 vCPUs (AMD EPYC)."]}}